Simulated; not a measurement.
{"formula": "AgGeNbO5", "space_group": "C2/c", "property": "electric field gradients and quadrupole couplings", "method": {"name": "r²SCAN", "program": "dft", "known_error": "In our tests on 74 crystals, 83 quadrupole couplings of various elements lay typically 10% from the measured ones, and within 25% four times in five, though small ones can be far off."}, "notes": ["The gradients are for atoms at rest. Vzz is the tensor's principal value of largest size. A coupling is the size of eQVzz/h, for the isotope's tabulated quadrupole moment Q (Stone, IAEA, INDC(NDS)-0833, 2021). A site's number counts its element's sites in the structure's order.", "The remaining notes are on the crystal's structure and ground state.", "r²SCAN puts Cu's and Ag's filled d levels too high, so such a compound's gap is typically 0.8 to 1.5 eV too narrow, and can close."], "caution": "Some of these results are doubtful; see the notes after them.", "structure": {"cell": {"a": 6.872, "b": 9.044, "c": 7.458, "beta": 114.95}, "sites": [["Ag", "4e", 0, 0.3287, 0.25], ["Ge", "4e", 0, 0.6853, 0.25], ["Nb", "4a", 0, 0, 0], ["O", "4e", 0, 0.0629, 0.25], ["O", "8f", 0.0988, 0.2029, 0.6147], ["O", "8f", 0.1987, 0.4327, 0.9109]], "relaxed_in": "r²SCAN", "starting_structure": "a calculated one from the Alexandria database"}, "values": {"sites": {"Ag": {"Vzz_1e21_V_per_m2": 8.38, "asymmetry": 0.12}, "Ge": {"Vzz_1e21_V_per_m2": -1.7, "asymmetry": 0.39, "isotope": "73Ge", "quadrupole_coupling_size_MHz": 8.07, "highest_NQR_line_MHz": 1.33}, "Nb": {"Vzz_1e21_V_per_m2": -8.0, "asymmetry": 0.82, "Vzz_axis": "towards a neighbouring O", "isotope": "93Nb", "quadrupole_coupling_size_MHz": 61.9, "highest_NQR_line_MHz": 9.73}, "O1": {"Vzz_1e21_V_per_m2": 1.6, "asymmetry": 0.77, "isotope": "17O", "quadrupole_coupling_size_MHz": 0.99, "highest_NQR_line_MHz": 0.272}, "O2": {"Vzz_1e21_V_per_m2": 8.7, "asymmetry": 0.17, "isotope": "17O", "quadrupole_coupling_size_MHz": 5.38, "highest_NQR_line_MHz": 1.61}, "O3": {"Vzz_1e21_V_per_m2": 8.51, "asymmetry": 0.32, "isotope": "17O", "quadrupole_coupling_size_MHz": 5.27, "highest_NQR_line_MHz": 1.55}}}, "ground_state": {"method": "r²SCAN", "program": "dft", "energy_above_hull_meV_per_atom": 25, "magnetic_order": "none"}, "notes_on_the_results": {"notes": ["By Löwdin's projections, Nb's d orbitals hold 2.95 electrons, and dxy + dx²−y² − (dxz + dyz)/2 − dz² is −0.08, with z along the axis of Vzz. These counts move charge from anions to cations, so they compare only between sites with like neighbours, and to about 0.03 electron. A positive imbalance makes Vzz more positive, but uneven p orbitals, which aren't counted, often outweigh it.", "Where the asymmetry is near 1, Vzz's sign and axis say little."]}, "run_times": {"this_property": ["r²SCAN single point with electric field gradients (16 atoms, 175 k-points): 8 s on 16 vCPUs (AMD EPYC).", "r²SCAN single point (16 atoms, 175 k-points): 10 s on 16 vCPUs (AMD EPYC).", "Together these used 4.8 vCPU-minutes."]}}